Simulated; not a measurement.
{"title": "Dissociative adsorption, on bare Cu(110): MoO₂Cl₂ dissociates at its bond to Cl", "sort": "dissociative adsorption", "process": "Steps of this sort occur in chemical vapour and atomic layer deposition. These molecules and this surface are one of many combinations that were calculated for comparison, and need not be a working process.", "equation": "MoO₂Cl₂ → MoO₂Cl* + Cl*", "notation": "A star marks what is bound to the surface.", "surface": "bare Cu(110)", "molecules": ["MoO₂Cl₂, dichlorodioxomolybdenum"], "series": [{"series": "on several surfaces: MoO₂Cl₂ dissociates at its bond to Cl", "what_changes": "the surface", "here": "bare Cu(110)"}, {"series": "on bare Cu(110): a precursor of Mo dissociates at its bond to Cl", "what_changes": "the rest of the precursor", "here": "MoO₂Cl₂"}], "method": {"slab": "The slab was cut from the bulk crystal, with 6 atomic layers. The lowest 2 are held at the bulk's places. The cell has r²SCAN+rVV10's own lattice constants. For this record DFT relaxed all but the 24 held atoms of the slab's 72 (Cu₇₂), in a periodic cell of 10.07 by 10.68 Å at 90° (1.08 nm²) that is 25 Å high.", "dft": "Plane-wave PAW DFT in our DFT code, with a cutoff of 540 eV (around which the plane waves fade out), a 4×4 mesh of k-points shifted from Γ by 0.5 and 0.5 of a step, Gaussian smearing of 0.2 eV and a dipole correction. Each gas is one molecule in a box, at the same cutoff. Structures were converged on r²SCAN+rVV10's own forces, to 0.03 eV/Å unless a doubt says otherwise, by our optimiser, in which a learned potential only chooses the next point. Each energy is then a single point with a search for lower electronic states, magnetic ones included. The values in rev-vdW-DF2 and RPBE are such single points on r²SCAN+rVV10's structures, and not those methods' own minima or saddles. RPBE has no dispersion term, so can put a state that dispersion binds, as it does a large adsorbed molecule, far too high.", "search": "Paths were searched with the potential PET-MAD (PET-MAD-S 1.6, learned from r²SCAN without spin), with D3(BJ) added. From 18 choices of reacting atoms it relaxed 222 poses with the bonds half made, tried to climb from 36 of them to saddles, and drove the bonds from 20 other starts, and found 23 paths, repeats included. The choices were of these sorts: over one Cu atom; with the molecule's Mo brought to a Cu atom bonded to seven Cu, and its Cl to a Cu atom bonded to seven Cu; with the molecule's Mo brought to a Cu atom bonded to seven Cu, and its Cl to a Cu atom bonded to eleven Cu; with the molecule's Mo brought to a Cu atom bonded to eleven Cu, and its Cl to a Cu atom bonded to seven Cu; with the molecule's Mo brought to a Cu atom bonded to eleven Cu, and its Cl to a Cu atom bonded to eleven Cu; with only the ligand brought to a Cu atom bonded to seven Cu. A second learned potential made 192 further searches for saddles and relaxed 200 poses of the adsorbed gas. The path that is given began as the second potential's proposal. 4 of the lowest paths were then tried in DFT. The record gives one that runs downhill from the gas if there is one, and otherwise the lowest, preferring those without side reactions. A lower path, or another reaction altogether, may exist. Any barrier between the gas and the path's start wasn't searched for in DFT.", "zero_point_terms": "They are harmonic, from the vibrations of 7 atoms at and around the reacting bonds, with all the others held. Each is for r²SCAN+rVV10's own states, and needn't suit a method whose value is between others.", "warnings": "The optimiser's points go through the program's interface for dynamics, which can warn of a trajectory's energy whenever the search jumps to an unrelated structure. A real change of electronic state at a given structure shows against its single point, and is then listed as a doubt."}, "known_errors": ["This sort of step missed our check against measurements. Against 10 barriers from the gas to the dissociation of H₂, CH₄ and NH₃ on elemental metals, derived from experiments, r²SCAN+rVV10 was off by 0.34 eV on average (55% of their mean size), and too low in 9. Of 24 differences over 0.3 eV between those cases, r²SCAN+rVV10 had the right sign in 24, and was off by 0.26 eV (35%) on average. Most of the references are for a rigid face, where ours relaxes. That of H₂ on Ru is on the way in from the gas, where ours is a later saddle. No precursor was checked.", "In 97 random steps of this kind, searched with one potential, a second search with twice the tries found a path more than 0.1 eV lower, or one with no barrier, in 16, where barriers averaged 0.9 eV. Three slower ones hadn't ended, and neither search can find a mechanism that wasn't among its routes.", "On our structures, mostly of non-metals, VASP's single points repeated 133 of r²SCAN+rVV10's barriers to 0.008 eV on average (1% of their mean size), and 159 reaction energies to 0.012 eV (1%). A finer k-mesh moved such values by under 0.01 eV on average (under 1%), and by 0.17 eV at most.", "Energies are electronic ones, extrapolated to no smearing, with no zero-point, thermal or entropy terms and no spin–orbit coupling. They hold for this slab and coverage, and the slab's size wasn't varied for this case."], "doubts": ["Some of these results are doubtful; see the notes after them."], "reacting_bonds": {"site_and_mechanism": "with the molecule's Mo brought to a Cu atom bonded to seven Cu, and its Cl to a Cu atom bonded to seven Cu", "bonds_to_break": ["Mo73–Cl76"], "pairs_that_the_search_drew_together": ["Mo73–Cu67", "Cl76–Cu70"]}, "outcome": "No barrier was found along this path. DFT followed it downhill to the reacted state. It starts 2.80 eV below the reactants apart, with the gas's nearest atom 2.0 Å from one of the surface's. That took a rough scan of the bonds' lengths out of a shallow minimum, which rose by no more than 0.01 eV.", "values": [{"quantity": "barrier from the path's start to its end", "definition": "No saddle was found, in r²SCAN+rVV10. The other methods didn't test that.", "eV": {"r²SCAN+rVV10": 0.0}}, {"quantity": "adsorption energy", "definition": "The energy of the path's start less that of the reactants apart. It's negative where the gas binds, before it reacts. Only places near the reacting sites were searched.", "eV": {"r²SCAN+rVV10": -2.8, "rev-vdW-DF2": -1.94, "RPBE": -0.29}, "agreement": "The slab's 2 methods with dispersion agree on the sign, and span 0.86 eV, or 31% of r²SCAN+rVV10's value. RPBE, without dispersion, has the same sign as r²SCAN+rVV10.", "zero_point_term_to_add_eV": {"r²SCAN+rVV10": 0.0}}, {"quantity": "reaction energy", "definition": "The energy of the path's end less that of the reactants apart. It's negative where the step releases energy. The product is the minimum in which this path ends, and may not be the lowest.", "eV": {"r²SCAN+rVV10": -2.93, "rev-vdW-DF2": -2.06, "RPBE": -0.5}, "agreement": "The slab's 2 methods with dispersion agree on the sign, and span 0.87 eV, or 30% of r²SCAN+rVV10's value. RPBE, without dispersion, has the same sign as r²SCAN+rVV10.", "zero_point_term_to_add_eV": {"r²SCAN+rVV10": 0.0}}, {"quantity": "reaction energy to the lowest product found", "definition": "The same equation's energy, to the lowest product of a separate search over sites and conformers, which a learned potential proposed and DFT relaxed. No path to that product was calculated. This case's series take this value. Its route or site, before it relaxed: with the molecule's Mo brought to a Cu atom bonded to seven Cu, and its Cl to a Cu atom bonded to eleven Cu. In it Mo73 is bonded to O74, O75, Cl77, Cu70, Cu67, Cu58, Cu72 and Cu69; Cl76 is bonded to Cu68 and Cu65.", "eV": {"r²SCAN+rVV10": -3.12, "rev-vdW-DF2": -2.21, "RPBE": -0.63}, "agreement": "The slab's 2 methods with dispersion agree on the sign, and span 0.91 eV, or 29% of r²SCAN+rVV10's value. RPBE, without dispersion, has the same sign as r²SCAN+rVV10."}], "states": {"about": "All of these are r²SCAN+rVV10's, unless a key names another method. An atom's number is its place in the cell, and a bonded neighbour is any atom within about 1.3 times the sum of the covalent radii, which at a saddle can be a mere contact. Energies count from the surface before the step, with any arriving gas far away. Where a molecule has no bound empty level, its LUMO is a state of its box. A d band's centre is taken from 10 eV below the Fermi level to 5 eV above. The dipole is the whole cell's, and is positive where its positive end is on top.", "in_order": [{"state": "the surface before the step", "is": "a minimum", "bonded_neighbours_Å": {"Cu67": "Cu47 2.45, Cu59 2.46, Cu58 2.46, Cu56 2.46, Cu55 2.46, Cu70 2.52, Cu64 2.52", "Cu70": "Cu38 2.45, Cu49 2.46, Cu58 2.46, Cu50 2.46, Cu59 2.46, Cu67 2.52, Cu61 2.52"}, "bader_charges_e": {"Cu67": 0.0, "Cu70": 0.0}, "work_function_eV": 4.54, "d_band_centres_from_the_fermi_level_eV": {"Cu67": -2.46, "Cu70": -2.46}, "dipole_e_Å": -0.02}, {"state": "the arriving gas", "is": "a molecule of MoO₂Cl₂", "lengths_Å": {"Mo73–Cl76": 2.25}, "bonded_neighbours_Å": {"Mo73": "O74 1.68, O75 1.68, Cl77 2.25, Cl76 2.25", "Cl76": "Mo73 2.25"}, "bader_charges_e": {"Mo73": 2.46, "Cl76": -0.48}, "homo_lumo_gap_eV": {"r²SCAN+rVV10": 4.18}}, {"state": "the path's start", "is": "a minimum", "energy_eV": -2.8, "lengths_Å": {"Mo73–Cl76": 2.62, "Mo73–Cu67": 2.72, "Cl76–Cu70": 2.48}, "bonded_neighbours_Å": {"Cu67": "Cl76 2.24, Cu47 2.40, Cu56 2.44, Cu59 2.44, Cu55 2.46, Cu70 2.49, Cu58 2.53, Cu64 2.59, Mo73 2.72", "Cu70": "Cl76 2.48, Cu38 2.49, Cu67 2.49, Cu49 2.51, Cu61 2.51, Cu50 2.51, Cu58 2.53, Cu59 2.53", "Mo73": "O75 1.78, O74 1.79, Cl77 2.59, Cl76 2.62, Cu55 2.60, Cu69 2.70, Cu64 2.71, Cu66 2.71, Cu67 2.72", "Cl76": "Cu67 2.24, Cu70 2.48, Mo73 2.62"}, "bader_charges_e": {"Cu67": 0.14, "Cu70": 0.17, "Mo73": 1.77, "Cl76": -0.55, "sum over the atoms from the gas": -1.25}, "work_function_eV": 5.25, "dipole_e_Å": -0.49, "other_bonds_since_the_reactants": "Cu55–Mo73, Cu63–Cl77, Cu64–Mo73, Cu64–O74, Cu66–Mo73, Cu66–Cl77, Cu67–Cl76, Cu69–Mo73 and 1 more formed"}, {"state": "the path's end", "is": "a minimum", "energy_eV": -2.93, "lengths_Å": {"Mo73–Cl76": 3.71, "Mo73–Cu67": 2.98, "Cl76–Cu70": 2.22}, "bonded_neighbours_Å": {"Cu67": "Cl76 2.27, Cu47 2.48, Cu55 2.49, Cu59 2.50, Cu56 2.51, Cu58 2.53, Cu70 2.54, Cu64 2.56, Mo73 2.98", "Cu70": "Cl76 2.22, Cu49 2.48, Cu61 2.48, Cu38 2.49, Cu50 2.49, Cu58 2.54, Cu59 2.54, Cu67 2.54", "Mo73": "O75 1.75, O74 1.77, Cl77 2.39, Cu66 2.57, Cu55 2.65, Cu64 2.73, Cu69 2.73, Cu67 2.98", "Cl76": "Cu70 2.22, Cu67 2.27"}, "bader_charges_e": {"Cu67": 0.23, "Cu70": 0.21, "Mo73": 1.76, "Cl76": -0.55, "sum over the atoms from the gas": -1.22}, "work_function_eV": 5.1, "dipole_e_Å": -0.4, "other_bonds_since_the_reactants": "Cu55–Mo73, Cu63–Cl77, Cu64–Mo73, Cu64–O74, Cu66–Mo73, Cu66–Cl77, Cu67–Cl76, Cu69–Mo73 and 1 more formed"}]}, "structures": {"about": "Positions in Å of the reacting groups and the atoms that hold them, with the vacuum along +z. The slab is periodic in its plane, so two bonded atoms may be printed a cell apart. The minima and saddles are r²SCAN+rVV10's.", "the path's start": "Cu38 5.02 -0.02 9.81; Cu47 2.51 0.00 9.76; Cu49 6.29 -1.78 11.09; Cu50 6.26 1.77 11.08; Cu55 1.26 -1.78 11.10; Cu56 1.25 1.81 11.01; Cu58 3.77 -1.83 11.05; Cu59 3.78 1.80 11.03; Cu61 7.50 0.03 12.21; Cu63 -2.48 -3.55 12.30; Cu64 -0.07 0.16 12.37; Cu66 0.01 -3.62 12.16; Cu67 2.51 0.06 12.16; Cu69 2.59 -3.71 12.37; Cu70 4.99 -0.02 12.31; Mo73 1.26 -1.79 13.71; O74 0.28 -0.38 14.21; O75 2.26 -3.17 14.21; Cl76 3.39 -0.34 14.17; Cl77 -0.85 -3.21 14.18", "the path's end": "Cu38 5.03 -0.01 9.80; Cu47 2.51 -0.02 9.80; Cu49 6.30 -1.77 11.08; Cu50 6.28 1.79 11.04; Cu55 1.23 -1.79 11.16; Cu56 1.27 1.80 11.02; Cu58 3.78 -1.79 11.04; Cu59 3.78 1.79 11.02; Cu61 7.55 0.05 12.18; Cu63 -2.54 -3.58 12.26; Cu64 -0.02 0.16 12.33; Cu66 -0.08 -3.68 12.14; Cu67 2.53 0.02 12.28; Cu69 2.56 -3.59 12.35; Cu70 5.07 0.01 12.28; Mo73 0.89 -1.97 13.78; O74 0.42 -0.30 14.17; O75 2.37 -2.80 14.20; Cl76 3.84 0.26 14.11; Cl77 -0.98 -3.36 14.31"}, "notes_on_the_results": {"doubts": ["The single point of the lowest product has a force of 0.15 eV/Å, where the run that made its structure had 0.03. That run had no spin, and the single point has moments."]}, "run_times": ["search for the step's paths with the learned potential PET-MAD and D3(BJ) (77 atoms): 1,749 s on 16 vCPUs (AMD EPYC).", "first guesses at the step's saddles with the learned potential PET-MAD and D3(BJ) (77 atoms): 339 s on 16 vCPUs (AMD EPYC).", "searches for saddles and their ends with a learned potential, and not DFT, 3 runs (77 atoms): 12 to 120 s each on one shared H100.", "turning groups about their bonds, with no energies: 2 s on 4 vCPUs (Intel Xeon).", "relaxations with a learned potential, and not DFT, 2 runs (77 atoms): 24 to 47 s each on one shared H100.", "checks of the proposed structures with the learned potential PET-MAD and D3(BJ), 2 runs (77 atoms): 24 to 102 s each on 8 vCPUs (AMD EPYC, Intel Xeon).", "r²SCAN+rVV10 relaxation in our DFT code, with the learned potential PET-MAD choosing the steps (72 atoms): 162 s on 16 vCPUs (Intel Xeon).", "r²SCAN+rVV10 single point in our DFT code, with a search for lower electronic states (72 atoms): 1,528 s on 16 vCPUs (Intel Xeon).", "r²SCAN+rVV10 relaxation of a molecule in our DFT code, with the learned potential PET-MAD choosing the steps (5 atoms): 17 s on 8 vCPUs (AMD EPYC).", "r²SCAN+rVV10 single point of a molecule in our DFT code, with a search for lower electronic states (5 atoms): 25 s on 8 vCPUs (AMD EPYC).", "r²SCAN+rVV10 search for saddles and their ends in our DFT code, with the learned potential PET-MAD choosing the steps (77 atoms): 19,939 s on 32 vCPUs (Intel Xeon).", "r²SCAN+rVV10 single point in our DFT code, with a search for lower electronic states, 11 runs (77 atoms): 857 to 1,415 s each on 32 vCPUs (AMD EPYC, AMD EPYC 9755).", "r²SCAN+rVV10 relaxation in our DFT code, with the learned potential PET-MAD choosing the steps, 9 runs (77 atoms): 144 to 4,438 s each on 32 vCPUs (AMD EPYC, AMD EPYC 9755, Intel Xeon).", "search for the lowest product with the learned potential PET-MAD and D3(BJ) (77 atoms): 326 s on 16 vCPUs (AMD EPYC).", "rev-vdW-DF2 single point in our DFT code, with a search for lower electronic states (77 atoms): 489 s on 32 vCPUs (AMD EPYC 9755).", "RPBE single point in our DFT code, with a search for lower electronic states (77 atoms): 537 s on 32 vCPUs (Intel Xeon).", "rev-vdW-DF2 single point of a molecule in our DFT code, with a search for lower electronic states (5 atoms): 18 s on 8 vCPUs (AMD EPYC).", "RPBE single point of a molecule in our DFT code, with a search for lower electronic states (5 atoms): 9 s on 8 vCPUs (AMD EPYC).", "rev-vdW-DF2 single point in our DFT code, with a search for lower electronic states (72 atoms): 856 s on 16 vCPUs (Intel Xeon).", "RPBE single point in our DFT code, with a search for lower electronic states (72 atoms): 310 s on 16 vCPUs (AMD EPYC).", "rev-vdW-DF2 single points on 2 structures in our DFT code, with a search for lower electronic states (77 atoms): 1,010 s on 32 vCPUs (AMD EPYC 9755).", "RPBE single points on 2 structures in our DFT code, with a search for lower electronic states (77 atoms): 701 s on 32 vCPUs (AMD EPYC).", "r²SCAN+rVV10 force constants by finite differences in our DFT code, 2 runs (77 atoms): 2,524 to 2,565 s each on 32 vCPUs (Intel Xeon).", "r²SCAN+rVV10 force constants by finite differences in our DFT code (5 atoms): 70 s on 8 vCPUs (AMD EPYC).", "r²SCAN+rVV10 force constants by finite differences in our DFT code (72 atoms): 443 s on 16 vCPUs (AMD EPYC)."]}